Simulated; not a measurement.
{"fragment": "CH3", "formula": "CH3", "covered_by": "CO*, 4 in the cell, or 3.9 a nm²", "face": "Ir(111)", "about": "Part of a network of reactions for the thermal atomic layer deposition of Ir on itself. The slab was cut from the crystal at rev-vdW-DF2's lattice (a = 3.859 Å), and is 11.1 Å thick, with its lowest 67% of atoms held. In rev-vdW-DF2's tests of this slab with Cl, CO and an adatom, a finer k-mesh than the energies' moved an energy of adsorption by up to 0.02 eV (1.0%), a wider cell (where the site was the same) by 0.05 eV (2.3%), and more held layers by 0.06 eV (2.9%), where the percentages are of those energies' mean size.", "method": "Plane-wave PAW DFT in our DFT code. rev-vdW-DF2 made the structures and vibrations, from starts that learned potentials proposed, and r²SCAN+rVV10, optB88-vdW and RPBE are single points on those structures. optB88-vdW is close kin to rev-vdW-DF2, so their agreement shows little. RPBE has no dispersion, so it binds large fragments too weakly, to the slab and to each other. A star marks what is adsorbed. Energies are electronic, with no zero-point energy unless they say so. PET-MAD ran with D3 dispersion. The slab is Ir96, with its lowest 64 atoms held, in a cell of 1.03 nm² by 27.5 Å, with a dipole correction. Its k-mesh is 2×2 shifted for structures and 3×3 shifted for energies, which are extrapolated from a Gaussian smearing of 0.2 eV. Each energy had a search for lower electronic states. rev-vdW-DF2's also tested for a magnet, and the other methods have spin only where it found one. In a bond or a structure the slab's atoms are marked (s) and the layer's (l), and z is from the slab's highest atom under the layer alone. Atoms count as bonded within 1.22 times the sum of their covalent radii plus 0.1 Å, and hollows of different stacking aren't told apart. Wavenumbers are with the slab held still, so by the reduced mass the stretch of a bond to one of its atoms is too low, by up to about half where that atom is much the lighter. The layer is held still too, so the stretch of a heavy atom's bond to one of its light atoms can be several times too low. The layer's copies are spectators, and whatever the equation names is added to them. Every structure has that same count, which stay whole on the slab but are arranged anew, and its energy is taken against the layer alone, as its own search arranged it, which needn't be the lowest way. What is added can squeeze the spectators into the rest of a small cell, which can cost more than on a wide face at this coverage. Only a metal atom that is added, bare or in a complex, may bond to spectators, and not if one of its ligands is their like. Any other bond to one counts as another species, and so as another step. Whether such a layer would form, or last at a process's temperature, isn't tested here.", "the_layer_alone_in_rev-vdW-DF2": {"copies_by_their_bonds": {"C to 1 Ir": 4}}, "known_errors": ["Against 9 binding energies of H, O and small molecules on Ru, Rh and Ir, derived from measurements, the mean absolute error was 0.33 eV (29% of the mean size) in rev-vdW-DF2, 0.49 (43%) in r²SCAN+rVV10, 0.33 (29%) in optB88-vdW and 0.29 (25%) in RPBE. In rev-vdW-DF2, all of them were too strong. RPBE's error is mostly that of NH₃ and two alkanes, which it binds too weakly or not at all. In rev-vdW-DF2, 7 differences between them of over 0.2 eV (0.61 on average) were 25% off, and 100% had the right sign. So rev-vdW-DF2 missed our pass mark (0.2 eV and 25%, with differences under 50% off and 85% right in sign). Trends between faces are barely tested. No measured case had a halogen, a precursor or a large ligand, or was on Mo or a compound.", "That check is of clean faces. Among spectators only two values were checked, water's binding among O on Ru and CO's barrier to burning among O on Rh (with 0.44 of a layer, against the measured 0.5), and the mean absolute error was 0.18 eV (20% of the mean size) in rev-vdW-DF2, 0.33 (37%) in r²SCAN+rVV10, 0.18 (21%) in optB88-vdW and 0.27 (30%) in RPBE. These are too few for a pass.", "A lower arrangement may exist. A fragment that is no step's reactant has seldom had such a start.", "Of 161 random states and tops on covered faces, a search twice as long from another seed found one lower by over 0.1 eV for 29 (18%), by 1.12 eV at most, and only a higher one for 25. It found one for 1 of the 2 that had none.", "In 14 random cases with no spin in the narrower cells, VASP's r²SCAN+rVV10 gave the saddles' heights over their two ends within 0.008 eV of this program's on average (1.0% of their mean size), and 0.04 eV at worst."], "search": "The learned potential PET-MAD relaxed 72 starts, and then 32 changes to the lowest. Another learned potential relaxed the lowest again. DFT relaxed 4 of the proposed structures.", "reaction": "CH3(g) → CH3*", "its_energy_eV": {"covered": {"rev-vdW-DF2": -2.03, "r²SCAN+rVV10": -1.99, "optB88-vdW": -2.0, "RPBE": -1.35, "range": "0.68 eV, 37% of their mean size (0.04 eV without RPBE)", "signs": "agree"}, "clean": {"rev-vdW-DF2": -2.22, "r²SCAN+rVV10": -2.16, "optB88-vdW": -2.19, "RPBE": -1.69}}, "rise_from_the_clean_face_eV": {"rev-vdW-DF2": 0.19, "r²SCAN+rVV10": 0.16, "optB88-vdW": 0.19, "RPBE": 0.34, "range": "0.18 eV, 82% of their mean size (0.03 eV without RPBE)", "signs": "agree"}, "in_rev-vdW-DF2": {"bonded": "C to 1 Ir", "bonded_on_the_clean_face": "C to 1 Ir", "bonds_to_the_slab_Å": {"C1–Ir(s)": [2.13]}, "own_bonds_Å": {"C1–H2": 1.1, "C1–H3": 1.1, "C1–H4": 1.1}, "bader_charge_e": -0.1, "bader_charges_e": {"C1": -0.15, "H2": 0.02, "H3": 0.02, "H4": 0.01}, "work_function_eV": {"the_layer_alone": 5.99, "with_it": 5.87}, "wavenumbers_cm-1": "115 159 181 469 737 751 1181 1389 1394 2932 3014 3028", "to_the_nearest_spectators_Å": ["C1–C(l) 3.15", "H4–C(l) 3.49", "H2–C(l) 3.76"], "structure_Å": "C1 0.00 0.00 2.00; H2 -1.01 0.01 2.42; H3 0.57 -0.86 2.39; H4 0.51 0.93 2.28; Ir(s) -0.14 -0.15 -0.12; C(l) -1.59 -2.71 1.82; C(l) 3.74 2.17 1.82; C(l) -4.02 2.17 1.82"}, "run_times": ["a search for a fragment's layers with the learned potential PET-MAD (136 atoms): 3,047 s on 16 vCPUs (AMD EPYC).", "anneals by molecular dynamics, and relaxations with a learned potential, and not DFT (104 atoms): 102 s on one shared H100.", "relaxations with a learned potential, and not DFT, 2 runs (104 to 108 atoms): 1 to 2 s each on one shared H100.", "rev-vdW-DF2 relaxation of a slab in our DFT code, 9 runs (104 to 108 atoms): 62 to 162 s each on 16 vCPUs (AMD EPYC, Intel Xeon).", "rev-vdW-DF2 single point on a slab in our DFT code, with a search for lower electronic states, 3 runs (104 to 108 atoms): 61 to 762 s each on 16 vCPUs (AMD EPYC, Intel Xeon).", "a search for a fragment's poses with the learned potential PET-MAD (100 atoms): 99 s on 16 vCPUs (AMD EPYC).", "a search for a fragment's poses among spectators with the learned potential PET-MAD (108 atoms): 412 s on 16 vCPUs (Intel Xeon).", "r²SCAN+rVV10 single point on a slab in our DFT code, with a search for lower electronic states, 2 runs (104 to 108 atoms): 226 to 710 s each on 16 vCPUs (AMD EPYC, Intel Xeon).", "optB88-vdW single point on a slab in our DFT code, with a search for lower electronic states, 2 runs (104 to 108 atoms): 69 to 147 s each on 16 vCPUs (AMD EPYC).", "RPBE single point on a slab in our DFT code, with a search for lower electronic states, 2 runs (104 to 108 atoms): 55 to 113 s each on 16 vCPUs (AMD EPYC).", "rev-vdW-DF2 force constants of an adsorbate by finite differences in our DFT code (108 atoms): 930 s on 16 vCPUs (AMD EPYC)."]}